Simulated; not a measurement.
{"material": "amorphous C₄₀H₃₈Si₂₂ at 1.772 g/cm³", "nominal_atomic_percent": {"C": 40.0, "H": 38.0, "Si": 22.0}, "how_its_cells_were_made": "Learned potentials (NEPs) cooled 6 melts of about 137 atoms (starting temperature 3300 to 4000 K) at 7.2 to 33 K/ps, at the stated density. Of several coolings of each, the amorphous one of lowest energy was annealed by the learned potential PET-MAD. The amorphous ones were 6 from the NEP fitted to PBEsol. VASP, in r²SCAN+rVV10 without spin, then relaxed each glass's atoms at 0 K. Springs hindered gas molecules from forming while it was hot. The density is an input. So fast a quench leaves far more dangling bonds than a real film has, and the composition may really crystallise or unmix.", "remarks": ["Some of these results are doubtful; see the notes after them."], "cell": "Number 3 of 5. One cell's values scatter about the glass's.", "atoms_in_the_cell": {"C": 55, "H": 52, "Si": 30}, "structure": {"method": "A learned potential's quench, last relaxed in r²SCAN+rVV10 by our DFT code.", "cubic_cell_side_angstrom": 11.339, "positions_angstrom": {"C": [[11.0, 9.22, 6.93], [4.16, 6.16, 8.43], [3.76, 5.59, 9.94], [1.91, 3.37, 9.3], [6.08, 8.86, 2.05], [10.08, 3.18, 4.22], [7.99, 6.2, 8.97], [10.92, 1.61, 0.71], [9.07, 4.06, 5.03], [8.39, 0.26, 2.37], [6.39, 8.97, 10.78], [1.01, 1.27, 0.21], [1.27, 0.44, 6.63], [9.84, 6.02, 7.23], [1.1, 8.96, 10.29], [9.5, 7.8, 9.42], [1.9, 3.19, 4.16], [5.71, 0.62, 9.31], [5.89, 11.14, 0.77], [8.27, 1.92, 8.0], [2.7, 9.02, 7.6], [5.83, 7.57, 10.41], [5.72, 3.47, 8.84], [5.66, 9.19, 7.91], [10.1, 6.26, 3.03], [4.05, 9.48, 0.52], [0.68, 5.22, 11.06], [9.42, 6.22, 8.77], [7.86, 2.04, 11.03], [3.34, 8.09, 0.8], [9.06, 6.8, 6.11], [0.75, 0.92, 8.0], [4.78, 8.02, 5.39], [7.61, 7.2, 6.62], [0.33, 0.97, 5.52], [7.18, 3.18, 2.42], [1.77, 6.45, 5.97], [10.21, 3.16, 9.26], [5.65, 9.56, 0.73], [6.19, 4.82, 0.15], [8.19, 7.09, 0.72], [7.84, 8.73, 6.78], [8.87, 10.41, 11.04], [3.96, 2.46, 11.3], [7.14, 6.43, 3.77], [9.29, 4.44, 0.31], [9.01, 3.24, 8.27], [7.06, 6.48, 7.89], [0.2, 3.8, 6.77], [1.32, 4.24, 0.74], [1.1, 6.45, 8.61], [5.47, 5.78, 1.21], [6.99, 9.58, 7.34], [3.87, 10.22, 10.46], [0.13, 6.62, 0.19]], "H": [[5.63, 4.73, 6.31], [11.16, 0.4, 8.25], [10.28, 3.66, 3.25], [1.51, 7.27, 5.3], [10.61, 9.92, 7.67], [9.9, 10.52, 0.05], [9.19, 0.96, 2.58], [2.8, 3.07, 8.73], [0.9, 8.88, 1.82], [10.63, 0.69, 5.77], [7.24, 10.64, 7.39], [4.26, 10.67, 6.02], [1.75, 9.56, 5.09], [1.53, 0.75, 1.03], [3.5, 7.91, 1.87], [5.62, 0.13, 1.79], [6.84, 4.02, 3.02], [2.33, 5.71, 5.4], [7.6, 0.41, 3.11], [10.99, 2.17, 1.65], [1.95, 2.51, 3.3], [8.94, 1.06, 8.1], [2.81, 3.05, 4.75], [6.95, 9.39, 2.47], [4.99, 2.88, 8.26], [4.96, 5.22, 1.99], [0.96, 0.53, 10.75], [5.3, 8.98, 2.8], [3.66, 10.15, 1.3], [6.34, 2.48, 2.34], [6.54, 5.5, 3.81], [8.8, 10.6, 2.51], [2.28, 0.84, 6.47], [7.82, 1.89, 7.0], [9.48, 9.21, 4.55], [4.16, 2.56, 1.04], [0.65, 3.9, 1.53], [1.46, 0.62, 8.79], [8.06, 3.63, 5.0], [9.65, 2.2, 4.03], [11.15, 6.1, 3.28], [1.9, 4.21, 3.77], [11.2, 8.32, 7.51], [5.09, 0.78, 8.4], [4.14, 7.93, 4.51], [0.53, 0.48, 4.56], [7.99, 2.7, 2.95], [8.27, 3.95, 8.69], [10.45, 0.67, 0.98], [2.12, 4.81, 1.26], [8.9, 10.65, 9.97], [9.3, 8.44, 8.57]], "Si": [[4.85, 4.01, 10.42], [5.63, 5.05, 7.77], [4.32, 9.3, 6.64], [0.05, 7.56, 9.83], [0.4, 5.69, 7.04], [1.92, 5.21, 9.7], [2.56, 7.07, 7.59], [1.36, 9.87, 6.49], [9.82, 6.16, 1.26], [6.35, 7.29, 5.21], [6.75, 7.06, 1.99], [2.07, 2.76, 11.08], [7.18, 6.22, 10.72], [8.94, 5.9, 4.36], [0.36, 2.84, 5.17], [10.31, 4.85, 10.14], [6.96, 1.99, 9.32], [4.4, 6.78, 11.31], [2.49, 9.53, 9.43], [9.51, 8.65, 5.93], [8.31, 8.62, 10.93], [7.73, 0.34, 0.59], [9.68, 4.18, 6.78], [7.6, 3.68, 0.67], [0.46, 2.79, 8.32], [5.55, 7.45, 8.62], [1.4, 8.16, 0.6], [5.55, 10.1, 9.51], [4.66, 0.67, 10.85], [9.69, 2.62, 10.99]]}}, "density": {"method": "It's an input.", "g_per_cm3": 1.77}, "pressure": {"method": "The static pressure at that density, in r²SCAN+rVV10 by our DFT code.", "known_error": "It was within 1.5 GPa of VASP's in 19 films. It depends on the quench, and isn't a prediction of a deposited film's stress.", "gpa": -3.0}, "thermal_conductivity": {"method": "Calculated by the harmonic theory of Allen and Feldman, in r²SCAN+rVV10 without spin, by our plane-wave PAW DFT code. That relaxed the cell's atoms again at its volume, to 0.003 eV/Å, and found its force constants by perturbation theory, at 500 eV and the k-point (¼, ¼, ¼). They were interpolated to 4×4×4 wavevectors, with the long-ranged forces of the Born charges. A mode's diffusivity sums its couplings to the others by the heat flux, and we gave that sum's delta function a Gaussian's standard deviation of 1.8 meV, which is four spacings of the lower half of the modes. The modes have Bose–Einstein statistics, and the structure is frozen at every temperature. Anharmonicity, the long free paths of sound waves, any electrons' heat and a film's interfaces are left out.", "known_error": "It failed its check, and can read far too low. For 17 films of silicon nitride, silicon and carbon at room temperature, it gave a median 0.7 of the measured value, and 0.4 to 1.0 for eight in ten. It told them apart no better than one constant does. Hydrogenated silicon came out at a third of the measured value, and a bulk diamond-like carbon at under a tenth. Three carbon films read 0.8 to 1.5 at room temperature, and 0.4 to 0.9 at 100 K.", "cautions": ["Some of these results are doubtful; see the notes after them."], "at_300_k_w_per_m_k": 0.605, "along_x_y_and_z_at_300_k_w_per_m_k": [0.732, 0.694, 0.389], "by_temperature_w_per_m_k": {"100 K": 0.271, "150 K": 0.397, "200 K": 0.489, "250 K": 0.556, "300 K": 0.605, "400 K": 0.67, "500 K": 0.708, "600 K": 0.732}, "notes_on_the_results": {"cautions": ["In this cell, halving or doubling the Gaussian changes the value at 100 K by 14%."]}}, "dielectric_response": {"method": "Perturbation theory in r²SCAN+rVV10 by our DFT code, on a shifted 2×2×2 mesh, with the ions' part from the harmonic modes at Γ. One soft mode can dominate that part in a cell.", "known_error": "These weren't checked against measurements, and defect levels in a quenched cell's gap can inflate them. In 16 cells the electronic constant was a median 7% above that of a method in VASP, and the static one 11%.", "electronic_dielectric_constant": 4.23, "static_dielectric_constant": 5.59, "mean_born_charges_e": {"C": -1.16, "H": -0.05, "Si": 2.22}}, "notes_on_the_results": {"remarks": ["At this density 1 of the 6 melts ended with a large hole, or with no network that runs through the cell in all three directions, and is left out.", "The cells together hold free molecules, which a real film might lose: 1 CH4."]}, "run_times": ["r²SCAN+rVV10 relaxation, perturbation theory with a field and Allen–Feldman sums in our DFT code (137 atoms): 1,052 s on 16 vCPUs (AMD EPYC)."]}